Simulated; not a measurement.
{"property": "core-level binding energies and their shifts (XPS)", "surface": "amorphous Al₂O₃ with 7.2 F per nm²", "species": "N2O (nitrous oxide), adsorbed whole. Its O is bonded to 1 Al of the surface.", "structure_from": "r²SCAN+rVV10 in our DFT code relaxed it, after a search with a learned potential. It's the lowest structure found in which the adsorbate stays whole, and its reactions, which may lead lower, weren't searched for. In that functional it lies at -0.60 eV from the clean slab and the free adsorbate.", "series": ["Core levels after adsorption of oxidants on amorphous Al₂O₃ with 7.2 F per nm², changing the oxidant"], "slab": "The slab was cut from a glass that the learned potential PET-MAD-S 1.6 quenched from the melt, and that r²SCAN+rVV10 relaxed to zero stress. Its lower part is held, and carries three split water molecules. That potential placed the water, and annealed the slab, and r²SCAN+rVV10 then chose among several forms. The top's F atoms took the places of the hydroxyls from four split water molecules. Here its cell has 36 Al, 54 O, 8 F, 6 H and 2 N in all, on 1.11 nm², which makes 0.90 of the added species per nm². This is one patch of 1.1 nm² of one glass, whose sites differ from each other and from other patches'. The clean face is metastable, as a rearranged form of a slab of 103 atoms lies about 1.2 eV lower in r²SCAN+rVV10.", "definition": "A binding energy is the energy that takes one electron out of that atom's core shell, with the other electrons relaxed and the nuclei held, as in the main line of an X-ray photoelectron spectrum (XPS). It counts from the clean face's vacuum level, with the substrate's own lines held where they are on the clean face, as spectra are aligned in practice. A measured spectrum counts from the sample's Fermi level, and so lies several eV lower, so it's the distances between the lines here, the substrate's included, that compare with one. A shift is this line less the other, so that a positive one is a higher binding energy. Its initial-state part is the change in the depth of the shell's Kohn–Sham level without a hole, and its final-state part is the rest, which is negative where the hole is better screened. Satellites, multiplets and vibrations are left out.", "method": "Plane-wave PAW DFT in VASP 6.6.1, in r²SCAN, HSE06 and PBEsol, all on that one structure, with a cutoff of 450 eV, real-space projectors, Gaussian smearing of 0.05 eV, the Γ point, and the Coulomb kernel cut off across the vacuum. The PAW files are Al_GW, O, F, H and N_GW. Each energy is the difference of two self-consistent total energies, with and without the hole (ΔSCF). The hole is spherical and has no spin, and the rest of the core is frozen. The runs have no spin. The electron leaves the slab. Our own classical correction turns the thin slab, with a hole in every cell, into a thick solid with one hole. It treats the hole as a charge in a layered dielectric (after Komsa and Pasquarello, Phys. Rev. Lett. 110, 095505, 2013), whose permittivity is the slab's own answer to a field in r²SCAN. With a hole the bands' fillings are held, with few or no empty bands, so VASP's warnings of too few bands and of their order are expected. The energy is minimised until a step gains under 3 meV, or for at most 16 steps (twice, if those still gain over 30), in PBEsol from the ground state's orbitals, and then in each other functional from the last one's. That aims at the state which grows out of the ground state, though where the hole pulls an empty level down, electrons can drift into it. Charges are Bader's, from critic2, and count the hole's own. They're only a rough guide to a shift, since a hole makes its atom's basin swell, and the border between two atoms of one element moves easily. So a species' gain of Bader electrons overstates what the hole draws from the slab, most of all where its atom is bonded to the surface. A bond here is a distance within about 0.4 Å of the sum of two covalent radii.", "scale": "The calculation gives only differences, so each functional is made to match one measured line of each element, which no shift depends on: O 1s at 539.9 eV in H2O gas (as given by Ozaki et al., 2016); N 1s at 405.52 eV in NH3 gas (as given by Jana and Herbert, 2023); Al 2p3/2 at 72.7 eV from the Fermi level in aluminium (as given by Preobrajenski et al., 2021), with HSE06 made to match r²SCAN on AlCl3 gas instead. ", "known_errors": "Our lab check was on OH, water and small molecules on oxides, half of them on TiO₂. r²SCAN missed 14 measured shifts between two lines of one element in one sample by 0.30 eV on average, or 11% of their mean size (HSE06 by 0.31 eV and PBEsol by 0.29 eV), and by 1.1 at most, and had the right sign in 14 of the 14 of 0.2 eV or more. It missed 4 distances between lines of unlike elements by 0.34 eV on average, or 0.16% (HSE06 by 0.26 eV and PBEsol by 0.53 eV), and by 0.5 at most. That met our own marks. It had no case like this one, with such a species on this sort of substrate, so these values' errors may be larger. The scale of Al is set in a metallic crystal, and carries over to other materials less well. On such scales r²SCAN's binding energies of gases were off from measurements by -0.1 to +0.1 eV for Sn, -1.2 to -0.3 eV for Ti, -1.1 to -0.3 eV for Cr, +0.3 to +0.4 eV for Fe and +0.2 to +0.9 eV for Co (at most 0.3%), and no other element was tested. A distance between such a line and another element's has that error too, and shifts between like compounds should be surer. On the molecules by which we chose the PAW files, r²SCAN's shifts differed on average from those of all-electron PySCF, whose whole core relaxes, by 0.03 eV for O (2%; 8 molecules; 0.05 eV in the final-state part alone), 0.04 eV for N (1%; 8 molecules; 0.02 eV in the final-state part alone) and 0.15 eV for Al (6%; 6 molecules; 0.09 eV in the final-state part alone). In tests on a few insulators and semiconductors, a line moved by 0.03 eV on average and 0.16 at most with the holes twice as far apart, at the same coverage (21 holes, in PBEsol); by 0.03 eV on average and 0.10 at most with a thicker slab (9 holes, in PBEsol); by 0.01 eV on average and 0.08 at most with a finer k-mesh (15 holes, in PBEsol); by 0.03 eV on average and 0.13 at most with a cutoff of 600 eV and exact projectors (9 holes, in r²SCAN). Between our thin slabs of one compound, the distance of the substrate's own lines from each other varies by up to about 0.4 eV (0.7 in SrTiO₃). No shift of a surface species from a free molecule was checked against measurements, and such a one also has the error of the face's vacuum level. The lines are for this coverage, and include the field of the species in the other cells. In three PBEsol tests outside metals, a quarter of the coverage moved a line by 0.14 to 0.37 eV, or 14 to 27% of the species' change to the vacuum level. A line also depends on its structure: bonds 0.02 Å shorter moved one molecule's Hf 4f by 0.22 eV.", "substrate": {"about": "Its own lines are of a hole on one atom near the clean slab's middle, which is only 5 Å under its outermost atoms, moved by their initial-state shifts to the mean of that element's atoms there.", "binding_energy_eV": {"Al 2p3/2": {"r²SCAN": 81.18, "HSE06": 81.2, "PBEsol": 80.92}, "O 1s": {"r²SCAN": 537.72, "HSE06": 537.72, "PBEsol": 537.74}}, "standard_deviation_of_those_atoms'_levels_in_r²SCAN_eV": {"Al": 0.41, "O": 0.36}, "electronic_permittivity_in_the_slab's_middle_in_r²SCAN": 2.7, "change_of_the_vacuum_level_from_the_clean_face's_in_r²SCAN_eV": -0.59}, "lines": [{"line": "O 1s", "atom": "O1", "which_is": "O in N2O, bonded to N, and to Al of the surface", "atoms_like_it_with_itself": 1, "bond_lengths_ang": {"N": [1.2], "surface Al": [2.11]}, "height_over_the_clean_face's_outermost_heavy_atom_ang": 0.2, "binding_energy_eV": {"r²SCAN": 542.79, "HSE06": 542.74, "PBEsol": 542.68}, "shifts": [{"from": "the substrate's own line", "eV": {"r²SCAN": 5.07, "HSE06": 5.02, "PBEsol": 4.94}, "initial-state_part_in_r²SCAN_eV": 3.83, "final-state_part_in_r²SCAN_eV": 1.24}, {"from": "free N2O's O bonded to N", "eV": {"r²SCAN": 0.99, "HSE06": 1.05, "PBEsol": 0.86}, "initial-state_part_in_r²SCAN_eV": 2.12, "final-state_part_in_r²SCAN_eV": -1.13}], "in_r²SCAN": {"bader_charge_without_and_with_the_hole_e": [-0.48, -0.28], "species'_gain_of_bader_electrons_with_the_hole": 0.12, "correction_for_the_hole's_images_already_included_eV": 3.07}}, {"line": "N 1s", "atom": "N2", "which_is": "N in N2O, bonded to N and O", "atoms_like_it_with_itself": 1, "bond_lengths_ang": {"N": [1.11], "O": [1.2]}, "height_over_the_clean_face's_outermost_heavy_atom_ang": 0.8, "rerun": "So r²SCAN and HSE06 were run again from r²SCAN's own ground state, which stops sooner, with less of that transfer, and those are the values here. Where a transfer is real, the first value may be the better one. PBEsol's correction for the images takes the new dipole too. At first r²SCAN gave 412.38 eV.", "doubt": "Its energy was slow to settle, probably as electrons drifted into a level that the hole pulls down. So every functional's value may include some or all of that transfer, and a measured line may be split, or lie higher. ", "binding_energy_eV": {"r²SCAN": 412.94, "HSE06": 413.23, "PBEsol": 412.56}, "shifts": [{"from": "free N2O's N bonded to N and O", "eV": {"r²SCAN": 0.34, "HSE06": 0.37, "PBEsol": 0.17}, "initial-state_part_in_r²SCAN_eV": 1.79, "final-state_part_in_r²SCAN_eV": -1.45}], "in_r²SCAN": {"bader_charge_without_and_with_the_hole_e": [-0.11, -0.37], "species'_gain_of_bader_electrons_with_the_hole": 0.37, "correction_for_the_hole's_images_already_included_eV": 2.99}}, {"line": "N 1s", "atom": "N3", "which_is": "N in N2O, bonded to N", "atoms_like_it_with_itself": 1, "bond_lengths_ang": {"N": [1.11]}, "height_over_the_clean_face's_outermost_heavy_atom_ang": 1.5, "rerun": "So r²SCAN and HSE06 were run again from r²SCAN's own ground state, which stops sooner, with less of that transfer, and those are the values here. Where a transfer is real, the first value may be the better one. PBEsol's correction for the images takes the new dipole too. At first r²SCAN gave 409.01 eV.", "doubt": "Its energy was slow to settle, probably as electrons drifted into a level that the hole pulls down. So every functional's value may include some or all of that transfer, and a measured line may be split, or lie higher. ", "binding_energy_eV": {"r²SCAN": 409.41, "HSE06": 409.73, "PBEsol": 409.16}, "shifts": [{"from": "free N2O's N bonded to N", "eV": {"r²SCAN": 0.89, "HSE06": 1.0, "PBEsol": 0.7}, "initial-state_part_in_r²SCAN_eV": 2.2, "final-state_part_in_r²SCAN_eV": -1.31}], "in_r²SCAN": {"bader_charge_without_and_with_the_hole_e": [0.6, -0.18], "species'_gain_of_bader_electrons_with_the_hole": 0.3, "correction_for_the_hole's_images_already_included_eV": 2.99}}, {"line": "Al 2p3/2", "atom": "Al4", "which_is": "surface Al bonded to 4 O and F, and to O of the species", "atoms_like_it_with_itself": 1, "bond_lengths_ang": {"O": [1.82, 1.88, 1.9, 1.99], "F": [1.82], "species O": [2.11]}, "height_over_the_clean_face's_outermost_heavy_atom_ang": -1.9, "binding_energy_eV": {"r²SCAN": 82.07, "HSE06": 82.05, "PBEsol": 81.74}, "shifts": [{"from": "the substrate's own line", "eV": {"r²SCAN": 0.89, "HSE06": 0.85, "PBEsol": 0.82}, "initial-state_part_in_r²SCAN_eV": 0.73, "final-state_part_in_r²SCAN_eV": 0.16}], "in_r²SCAN": {"bader_charge_without_and_with_the_hole_e": [2.52, 2.98], "correction_for_the_hole's_images_already_included_eV": 2.7}}], "agreement_of_the_functionals": {"shifts_whose_sign_they_agree_on": 5, "shifts_whose_sign_they_disagree_on": 0, "their_mean_span": "0.18 eV, or 11% of the shifts' mean size"}, "clean_face's_top_atoms'_binding_energies_in_r²SCAN_eV": ["Al bonded to 2 F and 2 O, 1.0 Å deep: 81.18", "Al bonded to 2 F and 2 O, 2.4 Å deep: 81.94", "O bonded to 3 Al, 2.1 Å deep: 537.58", "O bonded to 3 Al, 2.3 Å deep: 538.76", "Al bonded to 2 F and 3 O, 1.5 Å deep: 81.08", "Al bonded to F and 4 O, 2.0 Å deep: 82.10", "Al bonded to 4 O and 2 F, 2.7 Å deep: 81.97", "Al bonded to 4 O, 2.9 Å deep: 80.53", "Al bonded to 4 O, 2.7 Å deep: 81.53"], "structure": {"about": "In Å, with z along the outward normal. The atoms with lines are numbered, and the rest of the species and the slab's nearest atoms follow.", "cell_ang": [[10.363, 0.0, 0.0], [-0.074, 10.699, 0.0], [0.0, 0.0, 23.0]], "atoms": ["O1 0.00 0.00 0.00", "N2 0.31 0.95 0.67", "N3 0.58 1.81 1.32", "Al4 0.56 -0.12 -2.03", "F 1.89 0.97 -1.44", "O -0.94 -1.12 -2.30", "O 1.61 -1.67 -1.90", "O -0.63 1.30 -2.49", "O 1.50 0.14 -3.76", "Al -1.98 0.19 -2.91", "Al 2.44 -1.49 -3.58", "Al 2.86 1.20 -2.95", "Al -0.48 -2.60 -3.10", "F 1.15 4.09 -0.59", "Al -0.06 2.73 -3.34", "O 0.94 -2.52 -4.18", "O 3.80 -0.33 -2.82", "O 1.72 2.75 -3.35", "Al 2.29 -3.14 -1.15"]}, "run_times": ["the ground state of a slab in VASP, in PBEsol and then r²SCAN and then HSE06, with its answer to a field (106 atoms): 970 s on 16 vCPUs (AMD EPYC).", "a core hole of a slab in VASP, in PBEsol and then r²SCAN and then HSE06, 4 runs (106 atoms): 455 to 914 s each on 16 vCPUs (AMD EPYC, Intel Xeon).", "a core hole of a slab in VASP, in r²SCAN and then HSE06, 2 runs (106 atoms): 859 to 1,104 s each on 16 vCPUs (AMD EPYC)."]}